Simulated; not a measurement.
{"formula": "ScRhSb", "space_group": "F-43m", "property": "orbital make-up of the electronic states", "method": {"name": "r²SCAN, with Löwdin's projections of the states", "program": "our DFT code", "known_error": "In our tests on 61 crystals, our DFT code and VASP agreed within 0.05 eV on a centre and 1 point on a share nine times in ten, but another choice of orbitals often changes a share by 10 to 60% of itself, and typically moves a centre by 0.1 eV, or by 0.3 for an early metal's d and 0.7 for a metal's p."}, "notes": ["Our DFT code projects the states on free atoms' orbitals, made orthogonal by Löwdin's method, and our own script averages over energy, so counts and shares are approximate.", "A shell's centre is the mean energy of the middle 80% of its filled states, over all its element's atoms, and its marks are the means around their 10% and 90% points. Its count includes its share of the bonds, so a formally empty shell has one too.", "Energies are from the Fermi level, and states are counted down to −12 eV, or −17 for Sc 3d, Sb 5s and Sb 5p. A shell may have gaps between its marks, so its centre is a mean and needn't be a level. Weight in a distant band can pull a mark far out, and the centre too.", "Densities of states are of both spins, and are converged to about 5%, except beside narrow peaks and in dips. Those at the Fermi level are averaged over about 0.1 eV, so beside a steep edge they take in its tail.", "The rest of the states lies in shells that aren't named, such as most elements' outer s, or in no orbital, as between the atoms. Most metals' empty p shells aren't projected on, so their neighbours' counts and shares take in part of that weight.", "The d shell of Sc is wide enough to take in part of the neighbours' states, so its weight in the filled states and at the Fermi level can be too high.", "These states are calculated without spin–orbit coupling, which would split Sb 5p."], "values": {"filled_shells": {"Sc 3d": {"electrons_per_atom": 1.7, "centre_eV": -1.87, "lower_mark_eV": -5.4, "upper_mark_eV": -0.2}, "Rh 4d": {"electrons_per_atom": 8.5, "centre_eV": -2.33, "lower_mark_eV": -3.9, "upper_mark_eV": -0.9}, "Sb 5s": {"electrons_per_atom": 1.6, "centre_eV": -9.68, "lower_mark_eV": -10.2, "upper_mark_eV": -6.3}, "Sb 5p": {"electrons_per_atom": 3.7, "centre_eV": -3.04, "lower_mark_eV": -4.7, "upper_mark_eV": -0.4}}, "states_at_the_fermi_level_per_eV_per_atom": 0.86, "mean_states_per_eV_per_atom_in_ranges_from_the_fermi_level": {"−1.5 to 0 eV": 0.79, "−0.3 to 0 eV": 0.96, "0 to 0.3 eV": 0.68, "0 to 1.5 eV": 0.22}, "shares_at_the_fermi_level_percent": {"Sc 3d": 36, "Rh 4d": 29, "Sb 5p": 28, "Sb 5s": 1, "the rest": 7}, "states_at_the_fermi_level_per_eV_per_atom_of_its_element": {"Sc 3d": 0.94, "Rh 4d": 0.74, "Sb 5s": 0.02, "Sb 5p": 0.72}}, "structure": {"cell": {"a": 6.285}, "sites": [["Sc", "4a", 0, 0, 0], ["Rh", "4c", 0.25, 0.25, 0.25], ["Sb", "4b", 0.5, 0.5, 0.5]], "relaxed_in": "r²SCAN", "starting_structure": "a calculated one, made by putting other elements into a structure from the Materials Project or the Crystallography Open Database and relaxing it with the learned potential PET-OMat"}, "ground_state": {"method": "r²SCAN", "program": "our DFT code", "energy_above_hull_meV_per_atom": 0, "magnetic_order": "none"}, "notes_on_the_results": {"notes": ["Within 1.5 eV of the Fermi level the density of states, per eV and atom and averaged over about 0.1 eV, is highest (1.13) at −0.40 eV. It stays above half of that from −1.33 to +0.23 eV. Within 1.5 eV of the Fermi level it is lowest (0.000) at +1.40 eV."]}, "run_times": {"this_property": ["Our DFT code, r²SCAN single point with density of states (3 atoms, 10×10×10 k-mesh, 18×18×18 k-mesh for the density of states): 14 s on 4 vCPUs (AMD EPYC)."]}}